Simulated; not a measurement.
{"formula": "Rb3PaU2S6", "space_group": "C2/m", "property": "band gap", "method": {"name": "HSE06, without phonons or spin–orbit coupling", "program": "dft", "known_error": "In our tests HSE06 left no gap in two magnets that are measured to have one of about 1 eV or more."}, "notes": ["The calculation keeps the crystal's symmetry, so it could miss a gap that needs orbitals or charges to order, or atoms to pair.", "The remaining notes are on the crystal's structure and ground state.", "Few compounds of Pa have been made, so a missing competing phase is likelier than usual.", "A partly filled 5f shell has several states in r²SCAN, and a calculation can end in one that is up to 0.1 eV per atom above the lowest, with another gap and another ranking of the magnetic orders.", "The ground state's moments on protactinium and uranium are the spins alone, without the orbital moments that spin–orbit coupling brings. The real moments on protactinium and uranium, and their order, may be quite different, or they may vanish.", "r²SCAN puts the filled 5f levels of protactinium and uranium too high and the empty ones too low, which can close a gap.", "r²SCAN+rVV10 can give a metal moments that are too large, or that the real one lacks, and can choose the wrong order."], "structure": {"cell": {"a": 7.033, "b": 12.183, "c": 8.089, "beta": 106.85}, "sites": [["Rb", "2a", 0, 0, 0], ["Rb", "4g", 0, 0.3319, 0], ["Pa", "2d", 0, 0.5, 0.5], ["U", "4h", 0, 0.1665, 0.5], ["S", "4i", 0.2395, 0, 0.7014], ["S", "8j", 0.2308, 0.3361, 0.7008]], "relaxed_in": "r²SCAN+rVV10", "starting_structure": "a calculated one from the Alexandria database"}, "values": {"band_gap_eV": 0.0}, "ground_state": {"method": "r²SCAN+rVV10", "program": "dft", "energy_above_hull_meV_per_atom": 11, "band_gap_eV": 0.0, "band_gap_with_spin_orbit_eV": 0.0, "magnetic_order": "antiferromagnetic"}, "notes_on_the_results": {"notes": ["The remaining notes are on the crystal's structure and ground state.", "Spin–orbit coupling takes the ground state's density of states at the Fermi level from 0.43 to 0.29 per eV per atom."]}, "run_times": {"this_property": ["HSE06 single point with band energies, 2 runs (24 atoms, 24 k-points, bands at 7 k-points, spin-polarised): 25 to 40 min each on 32 vCPUs (Intel Xeon).", "PBEsol+U single point, 3 runs (24 atoms, 4 k-points, spin-polarised): 33 s to 5.1 min each on 4 vCPUs (Intel Xeon), summing to 6.3 min.", "PBEsol+U search for the lowest filling of the orbitals (24 atoms, 4 k-points, spin-polarised, light settings): 78 s on 4 vCPUs (Intel Xeon).", "HSE06 single point with band energies, with its SCF unconverged, 4 runs (24 atoms, 24 k-points, bands at 7 k-points, spin-polarised): 5.0 to 11 min each on 32 vCPUs, summing to 29 min.", "Together these used 51 vCPU-hours."]}}